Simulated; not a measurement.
{"formula": "Y2Hf2O5Se2", "space_group": "I4/mmm", "property": "point defect", "of": {"defect": "Y vacancy"}, "method": {"name": "DD-RSH-CAM supercell at one k-point, with the atoms held where r²SCAN left them after a search in PBEsol, and corrected for its size", "program": "VASP 6.6.1, with our DFT code for the band gap and the permittivities, and pydefect 0.10.1 for the correction"}, "notes": ["Charges from +1 to −3 were calculated, in a supercell of 99 atoms whose images lie 11.8 Å apart. There, at one mean-value k-point, away from Γ, VASP relaxed 31 defect structures with PBEsol, and then, with r²SCAN, the best at each charge that the defect held. A relaxation stops, often at its first step in the second functional, once it is predicted to gain under 4 meV more in the first or 8 meV in the second, and that gain is counted. One that runs out of steps may have up to 50 meV left. The size correction (after Kumagai and Oba) uses a static permittivity of 13.2 to 16.7 by axis.", "At a charge of −1 or above, the vacancy's holes can bond the anions around it in many ways. So further starting structures brought those anions together, or moved one towards the empty site. The most promising new structures, if any, were also relaxed in r²SCAN, and count where it finds them clearly lower. A still lower one isn't ruled out.", "Only the nearest neighbours are listed, so longer bonds may be left out.", "The remaining notes are on the crystal's structure and ground state.", "The gap in r²SCAN is typically 20 to 30% too narrow, by our tests.", "With spin–orbit coupling a gap in r²SCAN is usually too narrow, so it needn't be nearer the real one than the gap without."], "caution": "Some of these results are doubtful; see the notes after them.", "values": {"host_band_gap_eV": 3.61, "stable_charges": null, "transition_levels": [{"charges": "+1/-3", "above_valence_band_eV": null, "below_conduction_band_eV": null}]}, "structure": {"cell": {"a": 3.944, "c": 24.362}, "sites": [["Y", "4e", 0, 0, 0.3343], ["Hf", "4e", 0, 0, 0.0796], ["O", "2a", 0, 0, 0], ["O", "8g", 0, 0.5, 0.1031], ["Se", "4e", 0, 0, 0.2065]], "relaxed_in": "r²SCAN", "starting_structure": "a calculated one, made by putting other elements into a structure from the Materials Project or the Crystallography Open Database and relaxing it with the learned potential PET-OMat"}, "ground_state": {"method": "r²SCAN", "program": "our DFT code", "energy_above_hull_meV_per_atom": 35, "magnetic_order": "none"}, "notes_on_the_results": {"notes": ["VASP then ran DD-RSH-CAM on three of the defect's structures and on the perfect cell, with the atoms held. Those are the states that were stable in r²SCAN or might become so, and the hybrid hasn't tested any other charge. The valence-band top is the perfect cell's highest level, moved by r²SCAN's step from its k-point to the true top, and the gap of 3.6 eV is DD-RSH-CAM's by our DFT code. These values leave out spin–orbit coupling, which narrows the ground state's gap by 0.14 eV. DD-RSH-CAM's share of exact exchange falls from 100% at short range to 19% at long range, which is the inverse of the crystal's electronic permittivity, and is half way between at 0.4 Å. Where a band edge is made of d levels whose shell isn't full, DD-RSH-CAM's gap can be far too wide: by 1 to 3 eV in the monoxides from MnO to NiO (Liu et al., 2020, J. Phys.: Condens. Matter 32, 015502). In our tests it is 0.7 eV too wide in TiO₂, whose shell is empty, and in LiCoO₂, whose cobalt has no moment, it is 6.5 eV where HSE06 gives 4.2.", "As the Fermi level rises through the gap, the defect's charge seems to go from +1 to −3. (+1/−3) isn't settled: at a charge of 0, a further hole may well be held like the one before it, but this method can't show by how much. The charge of +1 may not be stable at all, since the state at a charge of −1 may lie lower.", "Counting from the valence-band top, the study from r²SCAN's energies, in HSE06's gap of 3.1 eV, has (+1/−2) unsettled at 0.62 eV; (−2/−3) at 0.88 eV. That puts (−2/−3) 2.22 eV below HSE06's conduction-band bottom. That study's energy at a charge of −2 isn't plain r²SCAN's, whose self-interaction tends to spread a carrier. The trapped hole's energy is taken from its orbital, as calculated in the same structure without that carrier. Not all of that study's levels are settled.", "At a charge of −3, its 4 nearest O (at first 2.49 Å away) move about 0.3 Å outwards, and its 4 nearest Se (at first 2.96 Å away) move by under 0.05 Å on average. At a charge of +1, one Se atom nearby moves 2.0 Å towards the site, and then has 4 Se at 2.64 to 2.66 Å.", "With self-interaction taken out, the study in r²SCAN traps a hole 0.88 eV from the valence-band top, at a charge of −2. Methods can differ by half an eV or more on such a carrier, even on one structure.", "These further numbers aren't settled. By DD-RSH-CAM's own states, at +1, −2 and −3, (+1/−3) lies 1.04 eV above the valence-band top."], "on_the_method": {"known_error": "This sort of defect wasn't checked systematically, but donors' levels deeper than 0.1 eV were 0.4 eV from measured ones on average, and anion vacancies' 0.2 eV."}}, "run_times": {"this_property": ["Our DFT code, r²SCAN DFPT permittivity and Born charges with their ground state (11 atoms, 100 k-points, further k-points of its own for the field's response): 57 s on 4 vCPUs (Intel Xeon 6975P-C).", "Our DFT code, RPA@r²SCAN dielectric matrix at one q-point with its ground state (11 atoms, 9 k-points, 790 empty bands, 150 eV screening cutoff): 8 s on 16 vCPUs (AMD EPYC).", "Our DFT code, DD-RSH-CAM single point (11 atoms, 49 k-points): 36 s on 16 vCPUs (AMD EPYC).", "Our DFT code, HSE06 single point (11 atoms, 49 k-points): 27 s on 16 vCPUs (AMD EPYC).", "Our DFT code, r²SCAN single point with band energies (11 atoms, 144 k-points, bands at 4 k-points): 10 s on 4 vCPUs (AMD EPYC).", "Our DFT code, r²SCAN DFPT Γ-point phonons, permittivity and Born charges with their ground state (11 atoms, 100 k-points, further k-points of its own for the field's response): 35 s on 16 vCPUs (AMD EPYC).", "pydefect, finite-size charge corrections, 41 runs: 2 to 8 s each on 4 vCPUs (AMD EPYC), summing to 2.1 min.", "Its runs, timed or not, include those on the perfect crystal, and the semilocal search for the defect's structures."]}}